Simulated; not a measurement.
{"material": "amorphous Zn₃₈Sn₃₂In₃₀ oxide", "family": "amorphous oxide semiconductors", "design": {"base": "Sn", "second": "In", "second_percent": 30, "third": "Zn", "third_percent": 38, "fourth": null, "fourth_percent": 0}, "nominal_atomic_percent": {"In": 12.15, "O": 59.51, "Sn": 12.96, "Zn": 15.38}, "method": "One cell of this glass, which learned potentials quenched from the melt and DFT then relaxed. One cell's values scatter about the glass's. Springs kept the hot anions from pairing. So fast a quench leaves more disorder than a real glass has, and the composition may really crystallise or unmix. VASP then calculated the cells in r²SCAN+rVV10 at one k-point, without spin. A cell counts as relaxed if no force is over 0.15 eV/Å. A learned potential proposes how the ions follow a strain or a field, and directions in which it slides are pinned. That can leave one cell's modulus a fifth too high. The moduli are Voigt's averages, an upper bound. Neighbours are counted within 1.32 times the cation's usual distance to its three nearest anions, and their means are over the cations. The mean bond length averages each kind of bond's median. The formation energy is from the elements' crystals and molecules, whose runs had their own cutoff and k-meshes, with no correction. The electrons' responses are plain r²SCAN's. ε∞ is from our DFT code, by perturbation theory on a 3×3×3 mesh, with the cells as VASP had relaxed them. The ions' part of κ is VASP's, with Born charges from a finite field at one k-point. The spectrum is VASP's, of independent electrons on a 3×3×3 mesh, with the empty bands raised by HSE06's shift. Tauc's line is fitted where α is 30,000 to 200,000 per cm, and no gap is given where it ends well below the cells' lowest transitions. The index is at 633 nm, from our DFT code's ε∞, with that spectrum's dispersion.", "check_against_measurements": {"summary": "Against measurements on dense films and bulk glasses of oxides and oxynitrides, this method's mean error, and its root-mean-square error in a change, were: density 1% low and 5% (45 cases); Young's modulus 18% low and 21% (29 cases); index 1% high and 3% (34 cases); dielectric constant κ 3% low and 37% (76 cases); Tauc gap 13% low and 23% (31 cases, and 1 with no value). Over amorphous materials of all sorts, they were 1% high and 2% for 50 bond lengths, and 1% high and 13% for 53 coordination numbers. No formation energy or thermal conductivity was compared. Those cases had ε∞ from VASP's finite field at one k-point, so the index and κ with our DFT code's ε∞ haven't been compared with measurements.", "properties": {"density": {"bar": "met", "least_change_taken_as_resolved": "12%"}, "Young's modulus": {"bar": "missed, with an error in a change of 21% (23% among films), against a bar of 11% and 64% for predicting no change", "least_change_taken_as_resolved": "26%"}, "refractive index": {"bar": "missed, with an error in a change of 4.1% among films, against a bar of 3.5% and 19% for predicting no change", "least_change_taken_as_resolved": "7%"}, "dielectric constant κ": {"bar": "missed, with an error in a change of 37% (45% among films), against a bar of 15% and 90% for predicting no change", "least_change_taken_as_resolved": "57%"}, "mean bond length": {"bar": "missed, with an error in a change of 2.7% among films, against a bar of 2% and 22% for predicting no change", "least_change_taken_as_resolved": "4%"}, "mean coordination number": {"bar": "missed, with an error in a change of 13% (15% among films), against a bar of 10% and 69% for predicting no change", "least_change_taken_as_resolved": "17%"}}}, "atoms_in_the_cell": {"In": 12, "O": 59, "Sn": 13, "Zn": 15}, "density_g_per_cm3": 6.352, "youngs_modulus_gpa": 105.933, "mean_coordination": 5.25, "mean_bond_length_angstrom": 2.076, "formation_energy_ev_per_atom": -1.708, "static_dielectric_constant": 13.747, "refractive_index": 2.152, "bulk_modulus_gpa": 109.733, "shear_modulus_gpa": 39.554, "electronic_dielectric_constant": 4.337, "hse06_gap_between_levels_at_gamma_ev": 2.147, "failures": [], "structure_from_the_learned_potential": {"cubic_cell_side_angstrom": 10.837, "positions_angstrom": {"In": [[5.394, 8.989, 0.761], [2.538, 3.902, 1.256], [8.67, 10.096, 10.46], [5.876, 4.041, 9.802], [7.376, 5.652, 1.622], [4.741, 6.313, 7.165], [5.984, 1.68, 1.234], [7.325, 6.178, 4.915], [0.049, 6.842, 3.74], [4.056, 8.2, 4.29], [9.783, 8.21, 7.261], [10.722, 4.508, 6.316]], "O": [[6.691, 4.768, 3.404], [3.688, 3.228, 5.078], [5.81, 7.561, 5.221], [9.737, 10.284, 6.681], [9.29, 3.054, 2.772], [7.55, 5.052, 8.86], [1.01, 8.635, 10.497], [9.529, 3.554, 7.872], [9.117, 8.152, 9.305], [8.399, 1.744, 5.648], [1.719, 4.285, 7.273], [5.694, 5.538, 0.394], [1.963, 0.188, 5.693], [7.514, 10.054, 3.937], [2.332, 0.635, 10.743], [6.819, 7.888, 1.812], [2.023, 10.045, 2.46], [8.682, 4.551, 5.47], [0.04, 6.651, 6.075], [6.09, 4.842, 6.278], [10.303, 3.232, 10.769], [0.703, 4.718, 4.09], [9.941, 9.008, 4.106], [7.307, 3.274, 0.551], [6.264, 2.097, 3.391], [9.422, 8.793, 1.069], [5.261, 1.802, 9.995], [3.714, 1.704, 7.334], [0.702, 6.996, 1.78], [4.046, 2.443, 1.697], [2.202, 3.111, 9.997], [4.88, 10.759, 1.798], [5.844, 10.511, 7.095], [8.745, 6.711, 3.35], [10.57, 0.691, 3.704], [10.21, 0.646, 0.337], [6.416, 2.607, 7.835], [3.097, 10.368, 8.432], [8.953, 5.903, 0.315], [3.609, 4.928, 2.737], [1.466, 2.329, 2.17], [3.604, 8.601, 6.444], [7.779, 0.576, 1.254], [4.408, 10.324, 4.585], [0.474, 1.323, 8.272], [3.675, 8.37, 10.718], [1.721, 8.099, 4.437], [0.979, 8.734, 7.635], [0.269, 5.85, 9.429], [0.373, 2.551, 5.635], [8.383, 0.785, 8.947], [4.271, 4.563, 8.455], [2.722, 6.853, 8.23], [8.014, 7.417, 6.676], [2.721, 5.571, 0.09], [5.779, 7.605, 8.345], [3.983, 7.887, 2.287], [3.32, 6.188, 5.576], [6.539, 9.946, 10.056]], "Sn": [[6.427, 0.689, 8.715], [0.194, 2.668, 3.678], [0.702, 1.718, 10.172], [2.191, 5.001, 9.073], [7.699, 3.961, 7.146], [2.495, 8.657, 9.203], [8.415, 8.646, 2.762], [1.93, 7.428, 6.347], [9.109, 0.021, 4.875], [3.823, 10.628, 6.493], [2.965, 0.741, 1.795], [8.972, 2.163, 0.991], [10.437, 7.244, 0.051]], "Zn": [[2.673, 4.779, 4.449], [3.435, 1.411, 9.278], [2.19, 2.427, 6.289], [7.804, 3.106, 4.115], [6.4, 8.65, 6.77], [9.509, 4.649, 9.66], [0.874, 10.655, 7.212], [1.096, 10.041, 4.135], [9.488, 1.541, 7.484], [2.156, 8.349, 1.442], [4.943, 3.61, 3.508], [5.875, 0.274, 3.779], [4.163, 6.255, 1.294], [7.504, 7.035, 8.883], [4.701, 3.341, 6.79]]}}, "structure_relaxed_by_dft": {"cubic_cell_side_angstrom": 10.82, "positions_angstrom": {"In": [[5.388, 8.971, 0.754], [2.531, 3.888, 1.254], [8.659, 10.073, 10.443], [5.862, 4.032, 9.787], [7.374, 5.634, 1.613], [4.727, 6.299, 7.173], [5.981, 1.683, 1.234], [7.304, 6.171, 4.907], [0.052, 6.823, 3.735], [4.045, 8.189, 4.28], [9.767, 8.197, 7.255], [10.699, 4.502, 6.319]], "O": [[6.673, 4.771, 3.393], [3.673, 3.206, 5.052], [5.816, 7.576, 5.188], [9.699, 10.275, 6.683], [9.271, 3.065, 2.764], [7.525, 5.053, 8.842], [1.001, 8.636, 10.473], [9.513, 3.552, 7.873], [9.102, 8.147, 9.294], [8.366, 1.745, 5.641], [1.719, 4.274, 7.255], [5.68, 5.514, 0.402], [1.956, 0.193, 5.677], [7.495, 10.032, 3.934], [2.34, 0.617, 10.736], [6.82, 7.87, 1.793], [2.023, 10.022, 2.464], [8.668, 4.551, 5.463], [0.038, 6.634, 6.071], [6.068, 4.836, 6.26], [10.311, 3.223, 10.769], [0.694, 4.709, 4.08], [9.931, 8.997, 4.113], [7.316, 3.266, 0.539], [6.251, 2.095, 3.382], [9.411, 8.774, 1.073], [5.264, 1.801, 9.985], [3.717, 1.702, 7.315], [0.704, 6.981, 1.776], [4.043, 2.444, 1.68], [2.213, 3.096, 9.971], [4.881, 10.74, 1.792], [5.845, 10.502, 7.067], [8.735, 6.696, 3.348], [10.528, 0.702, 3.688], [10.205, 0.624, 0.34], [6.405, 2.601, 7.815], [3.109, 10.356, 8.422], [8.951, 5.881, 0.317], [3.593, 4.922, 2.733], [1.47, 2.315, 2.182], [3.6, 8.588, 6.439], [7.772, 0.566, 1.269], [4.383, 10.316, 4.57], [0.482, 1.321, 8.266], [3.676, 8.342, 10.691], [1.72, 8.078, 4.428], [0.973, 8.726, 7.617], [0.267, 5.843, 9.396], [0.35, 2.541, 5.639], [8.375, 0.803, 8.955], [4.26, 4.55, 8.446], [2.715, 6.841, 8.221], [8.006, 7.392, 6.666], [2.698, 5.566, 0.095], [5.766, 7.605, 8.329], [3.989, 7.882, 2.282], [3.324, 6.177, 5.57], [6.533, 9.926, 10.03]], "Sn": [[6.42, 0.687, 8.698], [0.186, 2.674, 3.678], [0.714, 1.703, 10.167], [2.189, 4.991, 9.06], [7.684, 3.957, 7.135], [2.491, 8.651, 9.186], [8.405, 8.63, 2.761], [1.925, 7.412, 6.339], [9.081, 0.026, 4.872], [3.816, 10.614, 6.48], [2.97, 0.735, 1.805], [8.971, 2.147, 0.993], [10.429, 7.229, 0.047]], "Zn": [[2.666, 4.775, 4.448], [3.438, 1.425, 9.266], [2.175, 2.421, 6.289], [7.783, 3.109, 4.107], [6.396, 8.644, 6.747], [9.492, 4.629, 9.65], [0.862, 10.641, 7.194], [1.076, 10.024, 4.122], [9.476, 1.541, 7.478], [2.156, 8.332, 1.437], [4.937, 3.618, 3.494], [5.861, 0.269, 3.767], [4.15, 6.248, 1.291], [7.492, 7.035, 8.869], [4.697, 3.334, 6.758]]}}, "run_times": ["r²SCAN response to a field in our DFT code, 4 runs (99 to 101 atoms): 28 to 33 s each on one H100."]}